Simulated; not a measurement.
{"formula": "La3SiO2N3", "space_group": "Fmm2", "property": "spin–orbit splittings at the band edges", "method": {"name": "r²SCAN with spin–orbit coupling", "program": "dft", "known_error": "In our tests on 11 semiconductors with no atom heavier than tellurium, r²SCAN's split-off energies were typically 5% under the measured ones (in Carrier and Wei, arXiv:cond-mat/0403409), while its gaps are usually too narrow, and its spin splittings have had only one test against measurement (Sakano et al., arXiv:1205.3005)."}, "notes": ["The bands, and so the gap, were made self-consistent with spin–orbit coupling, with no atom moved.", "Coordinates of k are in the reciprocal axes of the conventional cell.", "The remaining notes are on the crystal's structure and ground state.", "The gap in r²SCAN is typically 20 to 30% too narrow, by our tests."], "structure": {"cell": {"a": 9.701, "b": 11.125, "c": 9.554}, "sites": [["La", "4a", 0, 0, 0], ["La", "4a", 0, 0, 0.3452], ["La", "8b", 0.25, 0.25, 0.417], ["La", "8d", 0.1783, 0, 0.6773], ["Si", "8c", 0, 0.2477, 0.1804], ["O", "8c", 0, 0.1543, 0.5406], ["O", "8d", 0.2424, 0, 0.4273], ["N", "8c", 0, 0.1511, 0.8174], ["N", "16e", 0.1403, 0.1514, 0.1787]], "relaxed_in": "r²SCAN", "starting_structure": "a calculated one from the Materials Project"}, "values": {"r²SCAN_gap_without_the_coupling_eV": 1.83, "r²SCAN_gap_with_the_coupling_eV": 1.83, "valence_top_at": "zone-boundary point k = (1, 0, 0)", "conduction_bottom_at": "zone-boundary point k = (0, 0, 1)", "valence_spin_splitting_meV": 0, "valence_spin_splitting_coefficient_α_eV_Å": "under 0.05", "conduction_spin_splitting_meV": 0, "conduction_spin_splitting_coefficient_α_eV_Å": "under 0.05"}, "ground_state": {"method": "r²SCAN", "program": "dft", "energy_above_hull_meV_per_atom": 26, "magnetic_order": "none"}, "notes_on_the_results": {"notes": ["Without the coupling, neither edge is a threefold level that lies clear of the other bands, so no split-off energy is given.", "Spins at the valence edge: the band's two branches lie within 1 meV of each other. Near the zone-boundary point k = (1, 0, 0) they have no splitting that is linear in k, or one with a coefficient under 0.05 eV Å. The fit gives about 0.018, which is too small to be resolved here.", "Spins at the conduction edge: the band's two branches lie within 1 meV of each other. Near the zone-boundary point k = (0, 0, 1) they have no splitting that is linear in k, or one with a coefficient under 0.05 eV Å. The fit gives about 0.021, which is too small to be resolved here."]}, "run_times": {"this_property": ["r²SCAN+SOC single point with band energies (18 atoms, 32 k-points, with a search for the band edges over many further k-points): 52 s on 16 vCPUs (AMD EPYC)."]}}